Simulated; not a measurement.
{"formula": "ZnMnSnS4", "space_group": "Imma", "property": "orbital make-up of the electronic states", "method": {"name": "r²SCAN, with Löwdin's projections of the states", "program": "our DFT code", "known_error": "In our tests on 61 crystals, our DFT code and VASP agreed within 0.05 eV on a centre and 1 point on a share nine times in ten, but another choice of orbitals often changes a share by 10 to 60% of itself, and typically moves a centre by 0.1 eV, or by 0.3 for an early metal's d and 0.7 for a metal's p."}, "notes": ["Our DFT code projects the states on free atoms' orbitals, made orthogonal by Löwdin's method, and our own script averages over energy, so counts and shares are approximate.", "A shell's centre is the mean energy of the middle 80% of its filled states, over all its element's atoms, and its marks are the means around their 10% and 90% points. Its count includes its share of the bonds, so a formally empty shell has one too.", "In our tests against measurement (in arXiv:1505.05245 and arXiv:2007.11150), r²SCAN put the d states of Zn and Cd 1.6 to 3.2 eV too high.", "Energies are from the Fermi level, and states are counted down to −12 eV, or −17 for Zn 3d, Sn 5s, Sn 5p and S 3p. A shell may have gaps between its marks, so its centre is a mean and needn't be a level. Weight in a distant band can pull a mark far out, and the centre too.", "Densities of states are of both spins, and are converged to about 5%, except beside narrow peaks and in dips. Those at the Fermi level are averaged over about 0.1 eV, so beside a steep edge they take in its tail.", "The rest of the states lies in shells that aren't named, such as most elements' outer s, or in no orbital, as between the atoms. Most metals' empty p shells aren't projected on, so their neighbours' counts and shares take in part of that weight.", "These states are calculated without spin–orbit coupling, which would split Sn 5p.", "The remaining notes are on the crystal's structure and ground state.", "r²SCAN can give a metal moments that are too large, or that the real one lacks, and can choose the wrong order."], "caution": "The crystal's structure or ground state is in some doubt; see the notes after the results.", "structure": {"cell": {"a": 7.331, "b": 7.509, "c": 10.415}, "sites": [["Zn", "4e", 0, 0.25, 0.6458], ["Mn", "4c", 0.25, 0.25, 0.25], ["Sn", "4a", 0, 0, 0], ["S", "8h", 0, 0.0158, 0.2421], ["S", "8i", 0.2454, 0.25, 0.0031]], "relaxed_in": "r²SCAN", "starting_structure": "a calculated one from the Alexandria database"}, "values": {"filled_shells": {"Zn 3d": {"electrons_per_atom": 10.0, "centre_eV": -7.36, "lower_mark_eV": -7.7, "upper_mark_eV": -6.7}, "Mn 3d": {"electrons_per_atom": 5.3, "centre_eV": -2.94, "lower_mark_eV": -4.5, "upper_mark_eV": -0.9}, "Sn 5s": {"electrons_per_atom": 1.2, "centre_eV": -9.06, "lower_mark_eV": -14.7, "upper_mark_eV": -5.7}, "Sn 5p": {"electrons_per_atom": 2.0, "centre_eV": null, "lower_mark_eV": null, "upper_mark_eV": -3.2}, "S 3p": {"electrons_per_atom": 4.9, "centre_eV": -3.5, "lower_mark_eV": -6.4, "upper_mark_eV": -1.5}}, "states_at_the_fermi_level_per_eV_per_atom": 0.056, "mean_states_per_eV_per_atom_in_ranges_from_the_fermi_level": {"−1.5 to 0 eV": 0.2, "−0.3 to 0 eV": 0.15, "0 to 0.3 eV": 0.041, "0 to 1.5 eV": 0.17}, "shares_at_the_fermi_level_percent": {"S 3p": 58, "Mn 3d": 28, "Sn 5s": 7, "Sn 5p": 1, "Zn 3d": 1, "the rest": 6}, "states_at_the_fermi_level_per_eV_per_atom_of_its_element": {"Zn 3d": 0.002, "Mn 3d": 0.11, "Sn 5s": 0.028, "Sn 5p": 0.003, "S 3p": 0.057}}, "ground_state": {"method": "r²SCAN", "program": "our DFT code", "energy_above_hull_meV_per_atom": 41, "magnetic_order": "antiferromagnetic"}, "notes_on_the_results": {"notes": ["Part of Sn 5p lies far down, among the s bands, which pull its lower mark down to −13.9 eV, and can pull its centre too, which comes out at −7.31 eV, so neither is given as a value.", "Within 1.5 eV of the Fermi level the density of states, per eV and atom and averaged over about 0.1 eV, is highest (0.66) at −0.50 eV. It stays above half of that from −0.72 to −0.33 eV. Unaveraged, it is under 0.002, as in a gap or a very light band, from about −1.26 to −0.81 eV.", "The remaining notes are on the crystal's structure and ground state.", "The ground state's bands, in r²SCAN, touch or overlap only slightly, and that functional can close a real gap."]}, "run_times": {"this_property": ["Our DFT code, r²SCAN single point with density of states (28 atoms, 100 k-points, 567-point k-mesh for the density of states, spin-polarised): 95 s on 16 vCPUs (AMD EPYC)."]}}